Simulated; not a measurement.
{"material": "amorphous C₆₃Si₁₆H₁₄N₇ at 2.438 g/cm³", "nominal_atomic_percent": {"C": 63.0, "H": 14.0, "N": 7.0, "Si": 16.0}, "how_its_cells_were_made": "Learned potentials (NEPs) cooled 6 melts of about 112 atoms (starting temperature 3900 to 4000 K) at 8.8 to 35 K/ps, at the stated density. Of several coolings of each, the amorphous one of lowest energy was annealed by the learned potential PET-MAD. The amorphous ones were 4 from NEP89. VASP, in r²SCAN+rVV10 without spin, then relaxed each glass's atoms at 0 K. Springs hindered gas molecules from forming while it was hot. The density is an input. So fast a quench leaves far more dangling bonds than a real film has, and the composition may really crystallise or unmix.", "cell": "Number 1 of 4. One cell's values scatter about the glass's.", "atoms_in_the_cell": {"C": 71, "H": 16, "N": 8, "Si": 18}, "structure": {"method": "A learned potential's quench, last relaxed in r²SCAN+rVV10 by our DFT code.", "cubic_cell_side_angstrom": 10.041, "positions_angstrom": {"C": [[4.46, 3.44, 2.35], [8.09, 4.08, 7.47], [6.91, 4.02, 9.54], [0.02, 1.78, 4.11], [3.85, 1.39, 3.67], [3.88, 7.42, 5.43], [7.82, 1.86, 8.21], [7.66, 0.54, 8.65], [6.31, 9.13, 5.6], [7.0, 5.45, 9.62], [8.83, 9.82, 2.9], [6.17, 3.37, 0.54], [8.95, 0.99, 3.79], [6.06, 1.46, 2.45], [4.51, 6.25, 8.33], [4.29, 9.63, 7.76], [5.27, 6.61, 7.26], [2.0, 8.7, 8.31], [7.81, 7.59, 8.7], [1.14, 5.27, 3.93], [6.47, 0.76, 3.68], [6.28, 7.62, 0.51], [7.75, 6.17, 8.67], [1.46, 9.94, 4.55], [2.99, 9.65, 8.29], [7.21, 9.86, 9.9], [8.51, 1.9, 6.79], [8.41, 8.24, 7.63], [9.22, 3.9, 5.34], [0.31, 7.43, 4.34], [7.7, 1.13, 5.78], [4.06, 6.29, 1.81], [1.83, 7.47, 3.85], [8.2, 5.49, 7.52], [3.63, 4.45, 6.2], [5.39, 8.38, 1.45], [5.23, 4.14, 1.39], [4.83, 0.86, 7.64], [3.16, 5.54, 2.64], [1.14, 3.89, 3.92], [2.87, 8.03, 4.82], [8.15, 9.67, 7.5], [7.6, 1.46, 4.36], [0.44, 9.49, 5.63], [7.56, 3.29, 8.53], [2.66, 3.69, 9.2], [7.12, 8.34, 9.72], [4.12, 0.14, 4.23], [9.98, 8.21, 5.56], [5.15, 5.55, 1.25], [7.34, 9.97, 6.24], [2.52, 0.83, 9.12], [8.81, 6.16, 6.44], [8.65, 3.32, 6.45], [4.15, 2.08, 7.84], [9.07, 7.55, 6.55], [2.51, 1.96, 3.79], [2.82, 8.46, 1.11], [1.38, 1.28, 4.15], [0.02, 3.19, 4.45], [2.88, 9.52, 4.93], [3.3, 4.12, 2.81], [2.77, 2.23, 8.47], [9.0, 5.38, 5.19], [5.64, 9.79, 4.32], [2.12, 6.08, 3.43], [9.95, 5.97, 4.19], [4.77, 2.14, 2.85], [2.33, 3.33, 3.45], [3.95, 7.74, 1.46], [6.17, 6.19, 0.46]], "H": [[2.04, 2.3, 7.65], [0.21, 4.35, 8.48], [4.35, 6.95, 9.15], [2.47, 1.12, 1.71], [6.84, 8.21, 5.3], [3.38, 3.74, 10.02], [7.45, 2.55, 4.22], [1.14, 9.44, 3.64], [5.5, 4.41, 4.01], [1.93, 8.13, 2.98], [5.94, 2.71, 5.8], [5.7, 2.46, 0.17], [2.97, 9.77, 5.99], [5.12, 7.25, 3.79], [5.8, 0.96, 7.17], [2.75, 4.26, 5.58]], "N": [[8.72, 1.97, 1.19], [5.93, 5.14, 4.59], [7.96, 4.48, 2.61], [0.23, 4.34, 1.11], [7.56, 7.25, 3.45], [1.19, 6.47, 9.62], [0.06, 9.39, 0.31], [9.71, 7.11, 1.7]], "Si": [[3.25, 4.97, 7.94], [9.45, 5.42, 2.18], [9.78, 0.49, 7.03], [4.74, 5.81, 5.65], [5.0, 8.34, 6.67], [9.09, 8.05, 3.08], [6.07, 8.15, 3.2], [0.21, 2.59, 0.82], [7.39, 2.86, 1.88], [3.2, 0.28, 0.74], [8.74, 0.17, 1.12], [1.89, 6.92, 8.14], [5.6, 0.19, 0.97], [0.87, 0.01, 8.98], [1.04, 4.7, 9.65], [4.69, 3.03, 6.49], [0.92, 7.84, 0.71], [7.47, 5.55, 3.94]]}}, "density": {"method": "It's an input.", "g_per_cm3": 2.44}, "pressure": {"method": "The static pressure at that density, in r²SCAN+rVV10 by our DFT code.", "known_error": "It was within 1.5 GPa of VASP's in 19 films. It depends on the quench, and isn't a prediction of a deposited film's stress.", "gpa": 0.3}, "thermal_conductivity": {"method": "Calculated by the harmonic theory of Allen and Feldman, in r²SCAN+rVV10 without spin, by our plane-wave PAW DFT code. That relaxed the cell's atoms again at its volume, to 0.003 eV/Å, and found its force constants by perturbation theory, at 500 eV and the k-point (¼, ¼, ¼). They were interpolated to 4×4×4 wavevectors. The long-ranged forces of the Born charges are left out in this cell, where the filled and empty levels at that k-point, which may be a defect's, lie within 0.5 eV, and the levels there are smeared by 0.05 eV. A mode's diffusivity sums its couplings to the others by the heat flux, and we gave that sum's delta function a Gaussian's standard deviation of 2.2 meV, which is four spacings of the lower half of the modes. The modes have Bose–Einstein statistics, and the structure is frozen at every temperature. Anharmonicity, the long free paths of sound waves, any electrons' heat and a film's interfaces are left out.", "known_error": "It failed its check, and can read far too low. For 17 films of silicon nitride, silicon and carbon at room temperature, it gave a median 0.7 of the measured value, and 0.4 to 1.0 for eight in ten. It told them apart no better than one constant does. Hydrogenated silicon came out at a third of the measured value, and a bulk diamond-like carbon at under a tenth. Three carbon films read 0.8 to 1.5 at room temperature, and 0.4 to 0.9 at 100 K.", "cautions": ["Some of these results are doubtful; see the notes after them."], "at_300_k_w_per_m_k": 1.5, "along_x_y_and_z_at_300_k_w_per_m_k": [1.34, 2.04, 1.12], "by_temperature_w_per_m_k": {"100 K": 0.46, "150 K": 0.784, "200 K": 1.07, "250 K": 1.31, "300 K": 1.5, "400 K": 1.78, "500 K": 1.97, "600 K": 2.09}, "notes_on_the_results": {"cautions": ["In this cell, halving or doubling the Gaussian changes the value at 100 K by 12%."]}}, "notes_on_the_results": {"remarks": ["2 of the 6 melts ended with crystallites or stacked layers, and are left out."]}, "run_times": ["r²SCAN+rVV10 relaxation, perturbation theory and Allen–Feldman sums in our DFT code (113 atoms): 488 s on 16 vCPUs (AMD EPYC)."]}